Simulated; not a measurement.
{"formula": "HgS", "space_group": "P3_221", "property": "point defect", "of": {"defect": "Cl on S's site"}, "method": {"name": "HSE06 supercell at one k-point, with the atoms relaxed from where r²SCAN+rVV10 left them after a search in PBEsol, and corrected for its size, with r²SCAN+rVV10's changes of energy in a larger supercell of 144 atoms", "program": "VASP 6.6.1, with our DFT code for the band gap and the permittivities, and pydefect 0.10.1 for the correction", "known_error": "Twenty donors' levels were 0.13 eV from measured ones on average, but the eight deeper than 0.1 eV were 0.3 off and the worst 1.2; those tests had no larger supercell and no relaxation in the hybrid."}, "notes": ["Charges from +1 to −1 were calculated, in a supercell of 54 atoms whose images lie 12.0 Å apart. There, at one mean-value k-point, away from Γ, VASP relaxed ten defect structures with PBEsol, and then, with r²SCAN+rVV10, the best at each charge that the defect held. A relaxation stops, often at its first step in the second functional, once it is predicted to gain under 4 meV more in the first or 8 meV in the second, and that gain is counted. One that runs out of steps may have up to 50 meV left. The size correction (after Kumagai and Oba) uses a static permittivity of 15 to 21 by axis.", "Only the nearest neighbours are listed, so longer bonds may be left out.", "The remaining notes are on the crystal's structure and ground state.", "The gap in r²SCAN+rVV10 is typically 20 to 30% too narrow, by our tests."], "structure": {"cell": {"a": 4.161, "c": 9.534}, "sites": [["Hg", "3a", 0.2768, 0, "2/3"], ["S", "3b", 0.5076, 0, "1/6"]], "relaxed_in": "r²SCAN+rVV10", "starting_structure": "a measured one from the Crystallography Open Database"}, "values": {"host_band_gap_eV": 2.3, "stable_charges": [1, -1], "transition_levels": [{"charges": "+1/-1", "above_valence_band_eV": 1.87, "below_conduction_band_eV": 0.44}]}, "ground_state": {"method": "r²SCAN+rVV10", "program": "our DFT code", "energy_above_hull_meV_per_atom": 0, "magnetic_order": "none"}, "notes_on_the_results": {"notes": ["VASP then relaxed the perfect cell and three of the defect's structures in HSE06, on the same lattice but without dispersion forces. The perfect cell's atoms moved by up to 0.03 Å, which gained 0.07 eV, and the defect's structures were given the same moves beforehand. The valence-band top is the perfect cell's highest level, moved by r²SCAN's step from its k-point to the true top. The gap of 2.30 eV is HSE06's by our DFT code on r²SCAN's structure, plus the 0.09 eV by which relaxing widened it at the cell's k-point. These values leave out spin–orbit coupling, which narrows the ground state's gap by 0.02 eV.", "With r²SCAN+rVV10, VASP also relaxed the states that are stable or nearly so in a larger supercell, of 144 atoms whose images lie 15.7 Å apart, and corrected them likewise. That changed their energies by +0.09 eV at +1, +0.09 eV at 0 and +0.01 eV at −1. HSE06 wasn't run in that cell, and its energies at those charges are given the same changes.", "As the Fermi level rises through the gap, the defect's charge goes from +1 to −1. (+1/−1) lies 1.87 eV above the valence-band top and 0.44 eV below the conduction-band bottom. It takes more than one electron at once (negative U), and there the charge 0 lies 0.31 eV higher.", "Counting from the valence-band top, the study from r²SCAN+rVV10's energies, in HSE06's gap of 2.21 eV on r²SCAN's structure, has (+1/−1) at 1.73 eV.", "At a charge of +1, it has 2 Hg at 2.61 Å, where S had 2 Hg at 2.37 Å. At a charge of −1, it has 6 Hg at 2.76 to 3.35 Å, where S had 3 Hg at 2.37 to 3.13 Å, and lies 0.8 Å off the site, and 2 Hg atoms have moved 0.7 to 0.8 Å off their sites.", "The defect's own relaxation in HSE06 gained 0.01 eV at +1, 0.02 eV at 0 and 0.01 eV at −1.", "The following capture's numbers are only for information, and aren't settled, since one of its two states isn't counted as stable. At a charge of −1 the defect can capture a hole from the valence-band top, which frees 1.56 eV. The atoms then move, by 28.0 amu^½ Å in mass-weighted distance, and give 0.92 eV to phonons, so the emission peaks at 0.64 eV. Of that relaxation, 0.12 eV is the correction for the cell's size, mostly for the ions' polarisation beyond it. The motion and its forces are only those within the cell. By the forces that set off that motion, the phonons' mean energy is 13 meV, and so the Huang–Rhys factor is 68. That makes the band 0.26 eV wide at half its height in the cold, and 0.52 eV at 300 K. The two states' parabolas cross 0.11 eV up, which is the classical barrier to capture without light. Any error in HSE06's gap passes into these energies. This capture is at the level (0/−1), 1.56 eV above the valence-band top and 0.74 eV below the conduction-band bottom. That isn't among the levels above, since the state at a charge of 0 misses being stable by 0.31 eV where it comes nearest. In that state, with one unpaired electron and 32% of the atoms' spin on two Hg, it has 3 Hg at 2.63 to 3.21 Å, where S had 3 Hg at 2.37 to 3.13 Å."]}, "run_times": {"this_property": ["Our DFT code, r²SCAN single point, 2 runs (6 atoms): 6 s (72 k-points) and 11 s (300 k-points) on 4 vCPUs (AMD EPYC).", "Our DFT code, r²SCAN single point with band energies, 4 runs (6 atoms): from 6 s (72 k-points, bands at 12 k-points) to 11 s (72 k-points, bands at 69 k-points) on 4 vCPUs (AMD EPYC), summing to 30 s.", "Our DFT code, HSE06 single point with band energies (6 atoms, 72 k-points, bands at 2 k-points): 20 s on 16 vCPUs (AMD EPYC).", "Our DFT code, r²SCAN DFPT Γ-point phonons, permittivity and Born charges with their ground state (6 atoms, 144 k-points, further k-points of its own for the field's response): 19 s on 16 vCPUs (AMD EPYC).", "pydefect, finite-size charge corrections, 14 runs: 2 to 4 s each on 4 vCPUs, summing to 33 s.", "Its runs, timed or not, include those on the perfect crystal, and the semilocal search for the defect's structures."]}}